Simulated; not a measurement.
{"material": "P2₁3 PtAl(100) on P2₁/c Pd₇Se₂(10-1)", "family": "joints between two conductors", "design": {"substrate": "Pd7Se2", "film": "PtAl", "fit": 1}, "method": "One abrupt interface between two stoichiometric slabs in vacuum, at 0 K, with the film strained to the substrate. Indices are on the axes of each space group's standard setting. Each crystal was relaxed beforehand in r²SCAN+rVV10 in VASP. The learned potential PET-MAD ranked its faces and endings, and with D3 chose the arrangement, and but for magnetic metals and some other magnets set the film's thinning and inner displacements and each slab's far face, which DFT holds as they are. r²SCAN+rVV10 in our DFT code (PAW, 480 eV, dipole correction) relaxed up to 6 Å on each side of the interface, and the same atoms of each slab alone, for up to three pairs of endings. The values are those of the pair with the highest work of separation less the cost of its two cuts, which is the potential's less what the bare slabs gain in DFT.", "check_against_measurements": {"summary": "The works were compared with published values for 30 pairs. The 6 pairs of solid elements, whose values rest on estimated surface energies, were 0.27 J/m² off (root mean square), but the 24 of a metal on a carbide, nitride or boride, mostly measured as liquid drops and then raised by 28% (the median by which the solid metals' calculated surface energies exceed their liquids' measured surface tensions), were 1.3 J/m² too high on average, and their differences hardly beat predicting none (1.15 against 1.26 J/m²). The work functions of 41 faces, nearly all of elements, were 0.31 eV off, and 0.11 eV too low on average. Works between other compounds, and the distance, are unchecked. About a fifth of the library was added after this comparison: most of its magnets, ordered alloys and semimetals, every crystal of over 24 atoms, and those with Pr, Nd or a noble gas.", "properties": {"work of separation": {"bar": "missed, with an error in a change of 1.18 J/m², against a bar of 0.45 and 1.44 for predicting no change", "least_change_taken_as_resolved": "1.45 J/m²"}, "contact potential": {"bar": "missed, with an error in a change of 0.41 eV, against a bar of 0.30 and 0.82 for predicting no change", "least_change_taken_as_resolved": "0.45 eV"}}}, "warnings": ["Nothing tests how far the two crystals would react in time, or whether this interface could be grown. Other faces, endings or oxygen contents can give very different values."], "substrate": {"formula": "Pd7Se2", "space_group": "P2_1/c", "lattice_lengths_A": [5.568, 5.364, 9.458], "face": "(10-1)", "cells_in_the_ending": 1, "outer_planes_before_relaxing": "Pd, Se at 0.5 Å, Pd₃ at 1.0 Å, Pd₃ at 1.4 Å", "on_the_relaxed_bare_face": "each element's outermost atom lies at a depth of 0.0 Å for Pd and 0.1 Å for Se", "bare_work_function_eV": 5.03}, "film": {"formula": "PtAl", "space_group": "P2_13", "lattice_lengths_A": [4.869, 4.869, 4.869], "face": "(100)", "cells_in_the_ending": 1, "outer_planes_before_relaxing": "PtAl, PtAl at 0.9 Å, PtAl at 2.4 Å", "on_the_relaxed_bare_face": "each element's outermost atom lies at a depth of 0.0 Å for Al and 0.0 Å for Pt", "note": "The lattice lengths are the unstrained crystal's, and the bare levels the strained film's.", "bare_work_function_eV": 4.55}, "fit": "5 cells of PtAl(100) on 2 of Pd₇Se₂(10-1), with [02-1] along [101], in 114.4 Å² and 190 atoms; the film is strained by −1.5% and −2.1% in the plane and +1.9% along its normal", "values": {"work_of_separation_J_per_m2": 2.86, "shortest_distance_across_A": 2.43, "contact_potential_eV": -0.49}, "standard_errors": {}, "definitions": {"work_of_separation_J_per_m2": "The energy to part the interface into two relaxed slabs, with the film still strained.", "shortest_distance_across_A": "The shortest distance between an atom of the substrate and one of the film.", "contact_potential_eV": "The film's work function less the substrate's, on the bare faces that join."}, "search": ["the learned potential PET-MAD, with D3's dispersion, relaxed 96 placings of 3 pairs of endings, and has a work of separation of 3.10 J/m² for this one", "Pd₇Se₂ ends, before relaxing and in one cell of its face, in Pd, Se at 0.5 Å, Pd₃ at 1.0 Å, Pd₃ at 1.4 Å", "PtAl ends, before relaxing and in one cell of its face, in PtAl, PtAl at 0.9 Å, PtAl at 2.4 Å", "PtAl is chiral, and the search may have laid it in either hand"], "other_endings": ["in the same DFT with Pd₇Se₂ ending in Se, Pd₃ at 0.5 Å, Pd₃ at 0.9 Å, Se at 1.4 Å, which ranks 0.18 J/m² behind: contact potential −0.51 eV and work of separation 2.68 J/m², with a bare work function of 5.06 eV for Pd₇Se₂ and Al–Pd nearest across (its joined cell's furthest atom, of Se, moved 0.86 Å)", "in the same DFT with Pd₇Se₂ ending in Se, Pd at 0.5 Å, Se at 1.0 Å, Pd₃ at 1.5 Å, which ranks 0.78 J/m² behind: contact potential −0.49 eV and work of separation 2.16 J/m², with a bare work function of 5.04 eV for Pd₇Se₂ and Al–Pd nearest across (its joined cell's furthest atom, of Se, moved 1.29 Å; less sure, for a rearranged joined cell)"], "bonding": "shortest distance across 2.43 Å (Al–Pd, the film's atom first); contacts within 1.17 times their covalent radii and 0.7 Å of both atoms' shortest: Al–Pd 17.5 per nm² at 2.43–2.96 Å, Pt–Se 1.7 per nm² at 2.57–2.62 Å, Pt–Pd 21.0 per nm² at 2.64–3.15 Å, Al–Se 0.9 per nm² at 2.78 Å", "structure": {"cell_A": [[0.0, 10.662, 0.0], [-10.728, 0.0, 0.0], [0.0, 0.0, 38.4]], "symbols": "Se Pd Pd Pd Pd Pd Pd Se Pd Se Pd Pd Pd Pd Pd Pd Se Pd Se Pd Pd Pd Pd Pd Pd Se Pd Se Pd Pd Pd Pd Pd Pd Se Pd Se Pd Pd Pd Pd Pd Pd Se Pd Se Pd Pd Pd Pd Pd Pd Se Pd Se Pd Pd Pd Pd Pd Pd Se Pd Se Pd Pd Pd Pd Pd Pd Se Pd Se Pd Pd Pd Pd Pd Pd Se Pd Se Pd Pd Pd Pd Pd Pd Se Pd Pt Al Al Pt Pt Al Al Pt Pt Al Al Pt Pt Al Al Pt Pt Al Al Pt Pt Al Al Pt Pt Al Al Pt Pt Al Al Pt Pt Al Al Pt Pt Al Al Pt Pt Al Al Pt Pt Al Al Pt Pt Al Al Pt Pt Al Al Pt Pt Al Al Pt Pt Al Al Pt Pt Al Al Pt Pt Al Al Pt Pt Al Al Pt Pt Al Al Pt Pt Al Al Pt Pt Al Al Pt Pt Al Al Pt Pt Al Al Pt Pt Al Al Pt", "substrate_atoms": 90, "positions_from_the_learned_potential_A": [[-1.46, 5.78, 7.43], [-0.44, 3.08, 8.0], [-0.81, 0.15, 8.01], [-3.32, 7.18, 8.19], [-0.63, 8.04, 8.39], [-3.08, 4.17, 8.29], [-3.36, 1.36, 8.58], [-4.03, 9.57, 8.24], [-5.27, 5.48, 9.29], [-1.24, 1.71, 9.81], [-2.41, 9.52, 10.12], [-2.06, 6.74, 10.51], [-4.51, 2.97, 10.49], [-1.83, 3.95, 10.74], [-5.03, 10.63, 10.62], [-4.72, 7.83, 10.96], [-3.89, 5.25, 11.29], [-2.71, 1.37, 11.75], [-1.41, 8.42, 12.21], [-0.53, 5.65, 12.67], [-0.43, 2.8, 12.86], [-3.52, 9.56, 12.86], [-0.84, 10.62, 13.16], [-3.11, 6.71, 13.16], [-3.21, 3.86, 13.35], [-4.15, 1.19, 13.71], [-5.38, 8.01, 14.22], [-1.16, 4.42, 14.62], [-2.15, 1.46, 15.08], [-2.21, 9.26, 15.32], [-4.51, 5.48, 15.39], [-1.91, 6.54, 15.67], [-5.14, 2.64, 15.79], [-4.68, 10.38, 15.8], [-4.02, 7.75, 16.26], [-2.5, 3.8, 16.47], [-1.54, 0.13, 17.11], [-0.52, 8.23, 17.81], [-0.91, 5.54, 17.94], [-3.52, 1.4, 17.79], [-1.17, 2.77, 18.77], [-3.22, 9.2, 18.19], [-3.49, 6.47, 18.55], [-4.27, 3.9, 18.03], [-5.65, 10.54, 18.82], [-6.82, 5.78, 7.43], [-5.8, 3.08, 8.0], [-6.18, 0.15, 8.01], [-8.69, 7.18, 8.19], [-6.0, 8.04, 8.39], [-8.44, 4.17, 8.29], [-8.73, 1.36, 8.58], [-9.39, 9.57, 8.24], [-10.64, 5.48, 9.29], [-6.6, 1.71, 9.81], [-7.77, 9.52, 10.12], [-7.42, 6.74, 10.51], [-9.88, 2.97, 10.49], [-7.19, 3.95, 10.74], [-10.4, 10.63, 10.62], [-10.09, 7.83, 10.96], [-9.26, 5.25, 11.29], [-8.07, 1.37, 11.75], [-6.78, 8.42, 12.21], [-5.9, 5.65, 12.67], [-5.8, 2.8, 12.86], [-8.89, 9.56, 12.86], [-6.21, 10.62, 13.16], [-8.48, 6.71, 13.16], [-8.58, 3.86, 13.35], [-9.57, 1.15, 13.66], [-10.72, 8.02, 14.23], [-6.55, 4.42, 14.61], [-7.6, 1.69, 14.85], [-7.54, 9.38, 15.31], [-9.88, 5.55, 15.45], [-7.27, 6.56, 15.7], [-10.39, 2.67, 15.64], [-10.15, 10.48, 15.82], [-9.33, 7.86, 16.28], [-7.8, 3.91, 16.54], [-6.75, 0.55, 16.81], [-6.02, 8.1, 17.67], [-6.23, 5.4, 18.07], [-8.77, 1.65, 17.72], [-6.35, 2.6, 18.76], [-8.4, 9.53, 17.99], [-8.6, 6.84, 18.72], [-9.83, 3.91, 17.82], [-10.62, 0.18, 18.9], [-7.73, 3.42, 30.92], [-7.99, 5.93, 30.97], [-5.63, 4.5, 30.18], [-10.17, 4.91, 30.08], [-6.25, 2.48, 28.49], [-8.17, 4.19, 28.56], [-8.38, 1.4, 27.62], [-6.0, 5.25, 27.61], [-7.76, 3.39, 26.08], [-8.0, 5.94, 26.08], [-5.61, 4.45, 25.15], [-10.14, 4.87, 25.13], [-6.25, 2.47, 23.62], [-8.17, 4.18, 23.62], [-8.39, 1.39, 22.67], [-6.04, 5.28, 22.71], [-7.78, 3.38, 21.2], [-8.0, 5.95, 21.07], [-5.65, 4.48, 20.32], [-10.13, 4.84, 20.23], [-1.29, 1.29, 30.92], [-1.56, 3.8, 30.97], [-9.93, 2.36, 30.18], [-3.74, 2.77, 30.08], [-10.54, 0.35, 28.49], [-1.73, 2.06, 28.56], [-1.94, 9.93, 27.62], [-10.3, 3.11, 27.61], [-1.32, 1.26, 26.08], [-1.56, 3.81, 26.08], [-9.91, 2.33, 25.14], [-3.7, 2.74, 25.13], [-10.55, 0.35, 23.64], [-1.73, 2.06, 23.62], [-1.98, 9.94, 22.66], [-10.32, 3.14, 22.67], [-1.33, 1.26, 21.21], [-1.57, 3.85, 21.08], [-9.86, 2.26, 20.19], [-3.71, 2.75, 20.24], [-9.88, 7.68, 30.92], [-10.14, 10.19, 30.97], [-7.78, 8.76, 30.18], [-1.59, 9.17, 30.08], [-8.39, 6.75, 28.49], [-10.32, 8.46, 28.56], [-10.53, 5.66, 27.62], [-8.15, 9.51, 27.61], [-9.9, 7.65, 26.08], [-10.15, 10.2, 26.08], [-7.76, 8.72, 25.14], [-1.55, 9.13, 25.13], [-8.4, 6.73, 23.62], [-10.32, 8.43, 23.6], [-10.55, 5.68, 22.64], [-8.15, 9.51, 22.69], [-9.91, 7.64, 21.17], [-10.12, 10.18, 21.23], [-7.67, 8.72, 20.18], [-1.48, 9.1, 20.31], [-3.44, 5.55, 30.92], [-3.7, 8.06, 30.97], [-1.34, 6.63, 30.18], [-5.88, 7.04, 30.08], [-1.95, 4.61, 28.49], [-3.88, 6.32, 28.56], [-4.09, 3.53, 27.62], [-1.71, 7.38, 27.61], [-3.46, 5.52, 26.08], [-3.71, 8.07, 26.08], [-1.33, 6.6, 25.13], [-5.85, 6.99, 25.15], [-1.96, 4.61, 23.62], [-3.86, 6.32, 23.62], [-4.11, 3.55, 22.66], [-1.75, 7.39, 22.65], [-3.43, 5.52, 21.19], [-3.67, 8.06, 20.87], [-1.31, 6.63, 20.04], [-5.85, 7.02, 20.2], [-5.59, 9.82, 30.92], [-5.85, 1.67, 30.97], [-3.49, 0.23, 30.18], [-8.03, 0.64, 30.08], [-4.1, 8.88, 28.49], [-6.02, 10.59, 28.56], [-6.23, 7.79, 27.62], [-3.86, 0.98, 27.61], [-5.61, 9.79, 26.08], [-5.85, 1.67, 26.08], [-3.47, 0.19, 25.14], [-8.0, 0.6, 25.14], [-4.07, 8.87, 23.64], [-6.0, 10.58, 23.65], [-6.24, 7.77, 22.68], [-3.89, 1.02, 22.66], [-5.5, 9.7, 21.31], [-5.87, 1.62, 21.08], [-3.41, 0.19, 20.13], [-8.02, 0.58, 20.25]], "relaxed_positions_A": [[-1.46, 5.78, 7.43], [-0.44, 3.08, 8.0], [-0.81, 0.15, 8.01], [-3.32, 7.18, 8.19], [-0.63, 8.04, 8.39], [-3.08, 4.17, 8.29], [-3.36, 1.36, 8.58], [-4.03, 9.57, 8.24], [-5.27, 5.48, 9.29], [-1.24, 1.71, 9.81], [-2.41, 9.52, 10.12], [-2.06, 6.74, 10.51], [-4.51, 2.97, 10.49], [-1.83, 3.95, 10.74], [-5.03, 10.63, 10.62], [-4.72, 7.83, 10.96], [-3.89, 5.25, 11.29], [-2.71, 1.37, 11.75], [-1.41, 8.42, 12.21], [-0.53, 5.65, 12.67], [-0.43, 2.8, 12.86], [-3.52, 9.56, 12.86], [-0.84, 10.62, 13.16], [-3.11, 6.71, 13.16], [-3.21, 3.86, 13.35], [-4.15, 1.18, 13.71], [-5.36, 8.01, 14.23], [-1.16, 4.4, 14.62], [-2.18, 1.43, 15.13], [-2.22, 9.26, 15.29], [-4.5, 5.48, 15.43], [-1.89, 6.55, 15.64], [-5.08, 2.62, 15.75], [-4.66, 10.35, 15.82], [-4.0, 7.75, 16.3], [-2.47, 3.82, 16.5], [-1.52, 0.07, 17.12], [-0.58, 8.29, 17.75], [-0.84, 5.58, 17.95], [-3.48, 1.39, 17.81], [-1.23, 2.79, 18.84], [-3.25, 9.17, 18.27], [-3.48, 6.45, 18.58], [-4.3, 3.86, 18.01], [-5.66, 10.56, 18.84], [-6.82, 5.78, 7.43], [-5.8, 3.08, 8.0], [-6.18, 0.15, 8.01], [-8.69, 7.18, 8.19], [-6.0, 8.04, 8.39], [-8.44, 4.17, 8.29], [-8.73, 1.36, 8.58], [-9.39, 9.57, 8.24], [-10.64, 5.48, 9.29], [-6.6, 1.71, 9.81], [-7.77, 9.52, 10.12], [-7.42, 6.74, 10.51], [-9.88, 2.97, 10.49], [-7.19, 3.95, 10.74], [-10.4, 10.63, 10.62], [-10.09, 7.83, 10.96], [-9.26, 5.25, 11.29], [-8.07, 1.37, 11.75], [-6.78, 8.42, 12.21], [-5.9, 5.65, 12.67], [-5.8, 2.8, 12.86], [-8.89, 9.56, 12.86], [-6.21, 10.62, 13.16], [-8.48, 6.71, 13.16], [-8.58, 3.86, 13.35], [-9.57, 1.15, 13.66], [-10.71, 8.04, 14.25], [-6.51, 4.39, 14.64], [-7.61, 1.69, 14.88], [-7.56, 9.37, 15.31], [-9.89, 5.55, 15.43], [-7.26, 6.58, 15.67], [-10.39, 2.67, 15.65], [-10.16, 10.49, 15.8], [-9.31, 7.83, 16.31], [-7.87, 3.97, 16.52], [-6.74, 0.5, 16.8], [-6.03, 8.08, 17.71], [-6.26, 5.39, 18.07], [-8.72, 1.64, 17.69], [-6.39, 2.62, 18.83], [-8.39, 9.52, 18.0], [-8.63, 6.82, 18.74], [-9.86, 3.84, 17.85], [-10.6, 0.23, 18.93], [-7.75, 3.43, 30.96], [-8.01, 5.94, 31.0], [-5.66, 4.51, 30.22], [-10.19, 4.92, 30.12], [-6.27, 2.49, 28.52], [-8.19, 4.2, 28.6], [-8.4, 1.41, 27.65], [-6.03, 5.26, 27.65], [-7.78, 3.4, 26.12], [-8.02, 5.95, 26.12], [-5.63, 4.46, 25.19], [-10.17, 4.88, 25.18], [-6.26, 2.47, 23.66], [-8.18, 4.19, 23.66], [-8.4, 1.39, 22.71], [-6.05, 5.27, 22.74], [-7.81, 3.4, 21.24], [-8.02, 5.96, 21.1], [-5.68, 4.5, 20.34], [-10.14, 4.85, 20.25], [-1.31, 1.3, 30.96], [-1.58, 3.81, 31.0], [-9.95, 2.37, 30.22], [-3.76, 2.78, 30.12], [-10.56, 0.36, 28.52], [-1.75, 2.07, 28.6], [-1.96, 9.94, 27.65], [-10.32, 3.12, 27.65], [-1.34, 1.27, 26.12], [-1.58, 3.82, 26.12], [-9.92, 2.34, 25.18], [-3.73, 2.74, 25.18], [-10.56, 0.34, 23.66], [-1.74, 2.06, 23.66], [-1.99, 9.92, 22.69], [-10.33, 3.13, 22.7], [-1.35, 1.26, 21.25], [-1.59, 3.85, 21.13], [-9.88, 2.27, 20.24], [-3.73, 2.76, 20.26], [-9.9, 7.69, 30.96], [-10.16, 10.2, 31.0], [-7.8, 8.77, 30.22], [-1.61, 9.18, 30.12], [-8.41, 6.76, 28.52], [-10.34, 8.47, 28.6], [-10.55, 5.67, 27.65], [-8.17, 9.52, 27.65], [-9.92, 7.66, 26.12], [-10.17, 10.21, 26.12], [-7.78, 8.73, 25.18], [-1.58, 9.14, 25.18], [-8.41, 6.74, 23.65], [-10.33, 8.44, 23.64], [-10.56, 5.67, 22.68], [-8.15, 9.51, 22.72], [-9.92, 7.65, 21.22], [-10.13, 10.2, 21.24], [-7.7, 8.71, 20.21], [-1.47, 9.1, 20.32], [-3.46, 5.56, 30.96], [-3.72, 8.07, 31.0], [-1.36, 6.64, 30.22], [-5.9, 7.05, 30.12], [-1.97, 4.62, 28.52], [-3.9, 6.33, 28.6], [-4.11, 3.54, 27.65], [-1.73, 7.39, 27.65], [-3.48, 5.53, 26.12], [-3.73, 8.08, 26.12], [-1.34, 6.61, 25.17], [-5.87, 7.0, 25.19], [-1.97, 4.61, 23.63], [-3.87, 6.33, 23.65], [-4.13, 3.54, 22.71], [-1.76, 7.39, 22.69], [-3.45, 5.53, 21.21], [-3.67, 8.08, 20.87], [-1.32, 6.62, 20.09], [-5.86, 7.03, 20.23], [-5.61, 9.83, 30.96], [-5.87, 1.68, 31.0], [-3.51, 0.24, 30.22], [-8.05, 0.65, 30.12], [-4.12, 8.89, 28.52], [-6.04, 10.6, 28.6], [-6.25, 7.8, 27.65], [-3.88, 0.99, 27.65], [-5.63, 9.8, 26.12], [-5.87, 1.68, 26.12], [-3.48, 0.2, 25.18], [-8.02, 0.61, 25.19], [-4.08, 8.86, 23.66], [-6.01, 10.58, 23.68], [-6.25, 7.77, 22.71], [-3.89, 1.01, 22.7], [-5.52, 9.72, 21.33], [-5.89, 1.64, 21.12], [-3.43, 0.19, 20.17], [-8.02, 0.58, 20.27]], "largest_force_eV_per_A": 0.036}, "run_times": ["structure search with the learned potential PET-MAD and D3 (190 atoms): 812 s on 16 vCPUs (Intel Xeon).", "r²SCAN+rVV10 relaxation of a slab in our DFT code, 7 runs (90 to 190 atoms): 102 to 1,633 s each on 16 vCPUs (Intel Xeon).", "r²SCAN+rVV10 single point of a slab in our DFT code, 3 runs (190 atoms): 214 to 741 s each on 60 vCPUs (AMD EPYC, Intel Xeon).", "r²SCAN+rVV10 single point of a slab in our DFT code, 4 runs (90 to 100 atoms): 205 to 400 s each on 16 vCPUs (Intel Xeon)."]}